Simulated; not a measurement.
{"formula": "Ba3MgTa2O9", "space_group": "P-3m1", "property": "relaxed structure and ground state", "method": {"name": "r²SCANh", "program": "dft", "in_general": "The crystal is relaxed with density functional theory in a plane-wave PAW code, using r²SCANh, a hybrid of r²SCAN with a tenth of exact exchange, with spin. DFT starts from a learned potential's guess (PET-MAD or PET-OMat) where that lies near the starting structure, and from the starting structure too where the guess goes far. A few collinear magnetic orders are tried wherever a moment survives, and the relaxation keeps the starting symmetry unless such an order lowers it. All this is at 0 K, for perfectly ordered crystals, without zero-point energy, spin–orbit coupling, a Hubbard U or long-range dispersion forces. Here r²SCAN relaxes each crystal first and searches its magnetic orders. r²SCANh then relaxes it again on a coarser k-mesh, and its energy is corrected to the usual mesh by the change that r²SCAN shows between the two. That leaves an error of about 2 meV per atom in an insulator, and up to 20 in a metal. Where both functionals give a crystal no moments and a gap of over 0.15 eV, and r²SCAN shows that the coarser mesh displaces its structure, that is corrected in the same way."}, "structure": {"cell": {"a": 5.77, "c": 7.089}, "sites": [["Ba", "1a", 0, 0, 0], ["Ba", "2d", "1/3", "2/3", 0.3365], ["Mg", "1b", 0, 0, 0.5], ["Ta", "2d", "1/3", "2/3", 0.8231], ["O", "3e", 0.5, 0, 0], ["O", "6i", 0.172, 0.828, 0.6755]], "relaxed_in": "r²SCANh", "starting_structure": "a measured one from the Crystallography Open Database", "before_relaxation": {"space_group": "P-3m1", "cell": {"a": 5.774, "c": 7.094}, "sites": [["Ba", "1a", 0, 0, 0], ["Ba", "2d", "1/3", "2/3", 0.335], ["Mg", "1b", 0, 0, 0.5], ["Ta", "2d", "1/3", "2/3", 0.8224], ["O", "3e", 0.5, 0, 0], ["O", "6i", 0.1708, 0.8292, 0.6748]]}}, "values": {"volume_Å3_per_atom": 13.63, "density_g_per_cm3": 7.65, "formation_energy_eV_per_atom": -3.324, "band_gap_eV": 4.74, "least_direct_gap_eV": 4.92, "magnetic_order": "none"}, "measured": ["Measured at an unlisted temperature: a = 5.774 Å and c = 7.094 Å (Lufaso, Chemistry of Materials, 2004; COD 4000400). The relaxed volume is 0.2% smaller. In the measured cell, the relaxed fractional coordinates put every atom within 0.02 Å of its measured place."], "notes_on_the_results": {"notes": ["Relaxed Ba₃MgTa₂O₉: space group P-3m1, 15 atoms in the primitive cell, 13.63 Å³ per atom, 7.65 g/cm³", "Neighbours: Ba1 has 12 O (6 at 2.87 and 6 at 2.88 Å) [BaO₁₂ cuboctahedron]. Ba2 has 12 O (9 at 2.89 and 3 at 2.91 Å) [BaO₁₂ cuboctahedron]. Mg has 6 O at 2.12 Å [MgO₆ octahedron]. Ta has 6 O (3 at 1.92 and 3 at 2.09 Å) [TaO₆ octahedron]. O1 has 2 Ta at 2.09 Å (180° apart) and 4 Ba (2 at 2.88 and 2 at 2.91 Å). O2 has 1 Ta at 1.92 Å, 1 Mg at 2.12 Å and 4 Ba (1 at 2.87 and 3 at 2.89 Å). The shortest Ba–Ta distance is 3.45 Å and Ba–Mg 3.53 Å.", "Formation energy: −3.324 eV per atom, from bcc Ba (space group Im-3m), hcp Mg (space group P6_3/mmc), bcc Ta (space group Im-3m) and O₂ molecules.", "Magnetism: no moments.", "r²SCAN had relaxed the crystal to 13.70 Å³ per atom.", "Band gap (r²SCANh): 4.74 eV, indirect, from A to Γ. The least direct gap is 4.92 eV, at Γ. On this structure r²SCAN's gap is 3.92 eV, and its least direct gap is 4.09 eV."]}, "run_times": {"this_calculation": ["r²SCAN single point, 4 runs (15 atoms): from 4 s (18 k-points) to 17 s (4×4×4 k-mesh, spin-polarised) on 4 vCPUs, summing to 42 s.", "r²SCAN relaxation (15 atoms, 4×4×4 k-mesh, 5 steps): 17 s on 4 vCPUs (AMD EPYC).", "r²SCANh relaxation (15 atoms, 18 k-points, 5 steps): 46 s on 16 vCPUs (AMD EPYC).", "r²SCAN single point with band energies, 2 runs (15 atoms, 4×4×4 k-mesh): 4 s (bands at 7 k-points) and 7 s (bands at 39 k-points) on 4 vCPUs (AMD EPYC).", "r²SCANh single point with band energies (15 atoms, 36 k-points, bands at 1 k-point): 17 s on 16 vCPUs (AMD EPYC).", "Together these used 21 vCPU-minutes."]}}